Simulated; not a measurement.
{"formula": "Sr2CrF8", "space_group": "C2/m", "property": "electric field gradients and quadrupole couplings", "method": {"name": "r²SCAN+U (U = 1 eV on Cr)", "program": "dft", "known_error": "In our tests on 74 crystals, none a known magnet or with a U, 83 quadrupole couplings lay typically 10% from the measured ones, but small ones can be far off, and in four salts with nearly degenerate d orbitals Fe's Mössbauer splittings were mostly 1.6 to 3 times too large."}, "notes": ["The gradients are for atoms at rest. Vzz is the tensor's principal value of largest size. A coupling is the size of eQVzz/h, for the isotope's tabulated quadrupole moment Q (Stone, IAEA, INDC(NDS)-0833, 2021). A site's number counts its element's sites in the structure's order.", "The gradients are those of the magnetic state, whose order, uneven filling of the orbitals or slight distortion can give a site a gradient or an asymmetry that the structure's symmetry forbids. Where it makes a site's atoms differ, the largest is given. An NQR line leaves out the hyperfine field of that order, which would split it.", "The remaining notes are on the crystal's structure and ground state.", "In our tests on five chlorides and bromides, the gap in r²SCAN with a U was up to 1.5 eV too narrow. We have tested no fluoride, whose gap may be several eV too narrow.", "r²SCAN+U can choose the wrong magnetic order, or give one to a crystal that really has none."], "caution": "Some of these results are doubtful; see the notes after them.", "structure": {"cell": {"a": 9.916, "b": 7.504, "c": 4.685, "beta": 110.28}, "sites": [["Sr", "4i", 0.3366, 0, 0.6396], ["Cr", "2a", 0, 0, 0], ["F", "4i", 0.1114, 0, 0.7732], ["F", "4i", 0.4062, 0, 0.1901], ["F", "8j", 0.12, 0.171, 0.2487]], "relaxed_in": "r²SCAN+U (U = 1 eV on Cr)", "starting_structure": "a calculated one from the Alexandria database"}, "values": {"sites": {"Sr": {"Vzz_1e21_V_per_m2": 6.94, "asymmetry": 0.23, "isotope": "87Sr", "quadrupole_coupling_size_MHz": 51.2, "highest_NQR_line_MHz": 8.5}, "Cr": {"Vzz_1e21_V_per_m2": -8.16, "asymmetry": 0.82, "Vzz_axis": "along b", "isotope": "53Cr", "quadrupole_coupling_size_MHz": 29.6, "highest_NQR_line_MHz": 16.4}, "F1": {"Vzz_1e21_V_per_m2": 9.21, "asymmetry": 0.8}, "F2": {"Vzz_1e21_V_per_m2": 1.13, "asymmetry": 0.4}, "F3": {"Vzz_1e21_V_per_m2": 10.6, "asymmetry": 0.11}}}, "ground_state": {"method": "r²SCAN+U", "program": "dft", "energy_above_hull_meV_per_atom": 17, "magnetic_order": "ferromagnetic", "kind_of_order_is_decided_in_this_method": false}, "notes_on_the_results": {"notes": ["By Löwdin's projections, Cr's d orbitals hold 3.92 electrons, and dxy + dx²−y² − (dxz + dyz)/2 − dz² is −0.45, with z along the axis of Vzz. These counts move charge from anions to cations, so they compare only between sites with like neighbours, and to about 0.03 electron. A positive imbalance makes Vzz more positive, but uneven p orbitals, which aren't counted, often outweigh it.", "Where the asymmetry is near 1, Vzz's sign and axis say little.", "The remaining notes are on the crystal's structure and ground state.", "The magnetic order is undecided, since the lowest states are too close to rank with confidence.", "The gap depends on the order: in r²SCAN+U and on the same k-points, another state, with opposed spins and no net moment, has a gap that is 0.14 eV wider.", "The electrons with a U may settle in several states, and this is the lowest that a search found in this cell."]}, "run_times": {"this_property": ["r²SCAN+U single point with electric field gradients (11 atoms, 256 k-points, spin-polarised): 16 s on 16 vCPUs (AMD EPYC).", "r²SCAN+U single point (11 atoms, 256 k-points, spin-polarised): 22 s on 16 vCPUs (AMD EPYC).", "Together these used 10 vCPU-minutes."]}}